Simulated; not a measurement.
{"material": "amorphous Ti₀.₉Si₀.₁O₂ on GaN", "family": "amorphous insulators on GaN and silicon carbide", "design": {"channel": "GaN", "host": "Ti", "guest": "Si", "share": 0.1, "nitrogen": 0}, "what": "one cell of amorphous Ti₀.₉Si₀.₁O₂", "formula": "Ti32O72Si4", "method": "Quenched from the melt with the learned potential PET-MAD, which also gave the vibrations, and relaxed with its cell in r²SCAN (our DFT code). The gap with vibrations is from one snapshot, so its difference from the gap at rest is noisy. A gap is at Γ. It passes over one filled level for every 20 anions, and up to as many empty ones that are spread over fewer than ten atoms. The number of empty levels that are passed over is 1 in r²SCAN, 0 in HSE06, and in dielectric-dependent PBE0 0 at rest and 1 in the snapshot. So those four gaps may not all end on the same level. With no empty level passed over in each, and the same filled ones, the gaps would be 3.43, 4.66, 5.42 and 5.05 eV. Our DFT code is version 0.2.0, and VASP is version 6.6.1, in our patched build r10. PET-MAD gives forces in two ways, as the gradient of its energy and by a quicker direct prediction, which needn't agree with it. This cell was quenched with the gradient, and the glasses in the method's own check against measurements with the direct forces. The optical permittivity is from r²SCAN in VASP.", "check_against_measurements": {"summary": "Barriers for holes were compared with 18 photoemission values from three groups, mostly of simple oxides on GaN. A change of insulator within one group's values was 0.63 eV off, against 1.03 eV for predicting no change, but among the metal oxides alone it was hardly better than predicting no change. Barriers for electrons failed the same check (1.6 eV off, no better than no change), and oxynitrides, the interface's own dipole and the other properties are unchecked.", "properties": {"barrier for holes": {"bar": "missed, with an error in a change of 0.63 eV, where 0.5 was allowed and predicting no change gives 1.03", "least_change_taken_as_resolved": "0.65 eV"}}, "failed": {"barrier for electrons": "an error in a change of 1.63 eV, against a bar of 0.50 and 1.60 for predicting no change"}}, "known_limit": "Against 12 measured cases on GaN and SiC, ten of this method's conduction edges were within about 0.8 eV, as often high as low. MgO's was about 3 eV too low, and that of an oxide of Al and Ti 1.5 eV too high. So a change in the barrier for electrons between insulators was no better than predicting none.", "caveats": ["By our own rule, a cell is partly crystallised if its cations' strongest Bragg peak is over half a perfect crystal's. Glassy ones have 0.15 to 0.4 of it, and some lie between.", "The hybrid's gaps of these glasses can miss those of real films by about 2 eV either way. Silica's is 9.9 eV against a measured 8.9 (Afanas'ev and Stesmans, 2000), and MgO's barriers on GaN are 2.3 eV for holes and 0.1 for electrons, against a measured 1.2 and 2.8 (Supardan and colleagues, 2019)."], "quench_ps": 14.4, "partly_crystallised": false, "density_g_cm3": 3.025, "optical_permittivity_zz": 4.005, "gap_ev": {"r2scan": 3.476, "hse06": 4.656, "dielectric_dependent_pbe0": 5.422, "dielectric_dependent_pbe0_with_vibrations": 5.14}, "cations": {"Si": {"anions_around": 4.0, "median_bond_angstrom": 1.622}, "Ti": {"anions_around": 5.062, "median_bond_angstrom": 1.891}}, "largest_force_left_ev_angstrom": 0.061, "structure_from_learned_potential": {"lattice_angstrom": [[11.546, 0.0, 0.0], [0.0, 11.546, 0.0], [0.0, 0.0, 11.546]], "sites_fractional": [["O", 0.2163, 0.7357, 0.4781], ["O", 0.0623, 0.1601, 0.0466], ["O", 0.265, 0.7899, 0.891], ["O", 0.0271, 0.3484, 0.8975], ["O", 0.8824, 0.9701, 0.1598], ["O", 0.3166, 0.2194, 0.9335], ["Ti", 0.699, 0.7097, 0.1585], ["Ti", 0.9084, 0.7303, 0.9408], ["Ti", 0.4393, 0.4777, 0.3969], ["O", 0.4792, 0.0155, 0.0506], ["Ti", 0.467, 0.1007, 0.1796], ["O", 0.5239, 0.7667, 0.9239], ["O", 0.4842, 0.7441, 0.6683], ["Ti", 0.1958, 0.7749, 0.044], ["Ti", 0.7478, 0.968, 0.5438], ["O", 0.2049, 0.0831, 0.8145], ["Ti", 0.9375, 0.2337, 0.9589], ["O", 0.8526, 0.1922, 0.0921], ["O", 0.8391, 0.8307, 0.5126], ["O", 0.2292, 0.5962, 0.6516], ["Ti", 0.3803, 0.2025, 0.5145], ["Ti", 0.2746, 0.5293, 0.7839], ["Ti", 0.2928, 0.2182, 0.7528], ["O", 0.6765, 0.9837, 0.377], ["O", 0.2866, 0.1691, 0.3815], ["O", 0.2826, 0.3761, 0.7608], ["Ti", 0.9078, 0.2071, 0.4626], ["O", 0.4496, 0.9384, 0.8298], ["O", 0.4311, 0.2515, 0.18], ["O", 0.2848, 0.0843, 0.1319], ["Si", 0.143, 0.6395, 0.549], ["O", 0.2174, 0.8616, 0.1841], ["O", 0.0955, 0.0663, 0.2677], ["O", 0.8222, 0.9503, 0.6907], ["Ti", 0.9582, 0.1, 0.1913], ["O", 0.92, 0.5445, 0.9093], ["Ti", 0.6787, 0.1608, 0.3727], ["O", 0.4197, 0.9954, 0.2941], ["O", 0.9072, 0.129, 0.8524], ["Si", 0.035, 0.4803, 0.8523], ["O", 0.6788, 0.01, 0.8937], ["O", 0.1945, 0.9697, 0.4337], ["O", 0.8759, 0.7236, 0.7762], ["Ti", 0.5036, 0.9805, 0.45], ["Ti", 0.5542, 0.9282, 0.9484], ["Ti", 0.9031, 0.4834, 0.6075], ["Si", 0.2514, 0.5123, 0.1727], ["O", 0.6433, 0.123, 0.2054], ["O", 0.8664, 0.1355, 0.3162], ["O", 0.7862, 0.3278, 0.9412], ["Ti", 0.8243, 0.9948, 0.8438], ["O", 0.0326, 0.71, 0.6006], ["Ti", 0.7684, 0.7036, 0.4251], ["Ti", 0.7371, 0.9491, 0.22], ["O", 0.8043, 0.6856, 0.0494], ["O", 0.6539, 0.8722, 0.1117], ["O", 0.6566, 0.5556, 0.8902], ["O", 0.5865, 0.4619, 0.3621], ["O", 0.5318, 0.1532, 0.4332], ["O", 0.6934, 0.3887, 0.1577], ["O", 0.7891, 0.4518, 0.7138], ["O", 0.2744, 0.4038, 0.0864], ["Ti", 0.0428, 0.431, 0.356], ["Ti", 0.2036, 0.1034, 0.994], ["O", 0.5691, 0.6401, 0.1099], ["O", 0.042, 0.8971, 0.7497], ["O", 0.35, 0.5147, 0.2729], ["O", 0.9001, 0.4423, 0.3058], ["O", 0.5635, 0.2428, 0.0035], ["O", 0.2226, 0.1938, 0.5901], ["O", 0.1285, 0.4839, 0.2375], ["Ti", 0.1495, 0.1429, 0.4529], ["Ti", 0.5227, 0.5934, 0.9624], ["O", 0.7377, 0.3018, 0.3852], ["O", 0.0606, 0.2699, 0.3869], ["O", 0.8779, 0.8848, 0.9371], ["O", 0.4319, 0.823, 0.4619], ["O", 0.7399, 0.6078, 0.2861], ["O", 0.4345, 0.5958, 0.5007], ["O", 0.0007, 0.1048, 0.5235], ["Ti", 0.2403, 0.992, 0.2609], ["O", 0.8353, 0.5892, 0.5055], ["O", 0.7675, 0.1274, 0.5181], ["Ti", 0.6941, 0.2586, 0.0723], ["O", 0.0845, 0.5316, 0.4776], ["Ti", 0.9331, 0.811, 0.6646], ["O", 0.6273, 0.7161, 0.4843], ["O", 0.163, 0.9499, 0.9778], ["O", 0.1538, 0.5442, 0.8853], ["O", 0.4218, 0.1991, 0.6792], ["O", 0.3992, 0.6094, 0.8423], ["Ti", 0.1809, 0.9231, 0.8113], ["Ti", 0.2818, 0.8742, 0.5245], ["Ti", 0.4114, 0.7871, 0.8027], ["Ti", 0.7325, 0.4422, 0.2975], ["O", 0.272, 0.8689, 0.6828], ["Si", 0.496, 0.7151, 0.5331], ["O", 0.916, 0.3497, 0.5372], ["O", 0.0214, 0.4863, 0.7133], ["O", 0.4712, 0.4512, 0.9913], ["O", 0.6026, 0.95, 0.5789], ["O", 0.0494, 0.738, 0.0089], ["O", 0.3945, 0.3529, 0.4824], ["Ti", 0.7793, 0.4686, 0.866], ["O", 0.2489, 0.6368, 0.1032], ["Ti", 0.3992, 0.3182, 0.0369], ["O", 0.3846, 0.0214, 0.5348], ["O", 0.7691, 0.8092, 0.2853]]}, "structure_after_r2scan": {"lattice_angstrom": [[11.609, -0.136, -0.305], [-0.136, 11.695, 0.104], [-0.305, 0.104, 11.315]], "sites_fractional": [["O", 0.2174, 0.7361, 0.4721], ["O", 0.0556, 0.156, 0.0388], ["O", 0.2656, 0.7903, 0.8955], ["O", 0.0143, 0.3512, 0.8942], ["O", 0.8797, 0.9717, 0.1729], ["O", 0.3115, 0.2237, 0.9352], ["Ti", 0.7007, 0.7133, 0.156], ["Ti", 0.9093, 0.7335, 0.9427], ["Ti", 0.4436, 0.4758, 0.4015], ["O", 0.4763, 0.0119, 0.0496], ["Ti", 0.467, 0.104, 0.1732], ["O", 0.5243, 0.7684, 0.9214], ["O", 0.4824, 0.7448, 0.6684], ["Ti", 0.2, 0.7782, 0.0478], ["Ti", 0.7522, 0.9614, 0.5423], ["O", 0.2073, 0.085, 0.8085], ["Ti", 0.9291, 0.2329, 0.9542], ["O", 0.8486, 0.1873, 0.0885], ["O", 0.8383, 0.8256, 0.513], ["O", 0.2228, 0.5974, 0.6531], ["Ti", 0.3921, 0.1977, 0.5206], ["Ti", 0.2676, 0.526, 0.7876], ["Ti", 0.2966, 0.2207, 0.7516], ["O", 0.6747, 0.9825, 0.3768], ["O", 0.2946, 0.1674, 0.3797], ["O", 0.2808, 0.3771, 0.7575], ["Ti", 0.9198, 0.2018, 0.4715], ["O", 0.4387, 0.9372, 0.827], ["O", 0.434, 0.2552, 0.1826], ["O", 0.2835, 0.0912, 0.1296], ["Si", 0.14, 0.6432, 0.5426], ["O", 0.2206, 0.8687, 0.1873], ["O", 0.0992, 0.0785, 0.2697], ["O", 0.8311, 0.9433, 0.6916], ["Ti", 0.9555, 0.1036, 0.195], ["O", 0.9164, 0.5449, 0.9172], ["Ti", 0.683, 0.1627, 0.3766], ["O", 0.4213, 0.001, 0.2922], ["O", 0.8935, 0.1328, 0.8432], ["Si", 0.0258, 0.4846, 0.8563], ["O", 0.6741, 0.0039, 0.8853], ["O", 0.2011, 0.9697, 0.4303], ["O", 0.8818, 0.7207, 0.7763], ["Ti", 0.5071, 0.9805, 0.4529], ["Ti", 0.5496, 0.9283, 0.9456], ["Ti", 0.8841, 0.4688, 0.6127], ["Si", 0.2479, 0.5123, 0.1686], ["O", 0.6434, 0.1246, 0.2062], ["O", 0.8684, 0.1473, 0.3173], ["O", 0.7779, 0.328, 0.9437], ["Ti", 0.8195, 0.9929, 0.843], ["O", 0.0333, 0.7132, 0.5903], ["Ti", 0.7642, 0.6983, 0.4273], ["Ti", 0.7327, 0.9498, 0.2222], ["O", 0.8043, 0.6905, 0.0495], ["O", 0.6531, 0.8734, 0.1061], ["O", 0.6562, 0.5624, 0.8885], ["O", 0.5867, 0.473, 0.3569], ["O", 0.54, 0.1488, 0.4406], ["O", 0.6912, 0.3868, 0.1568], ["O", 0.7737, 0.4445, 0.7183], ["O", 0.2777, 0.4124, 0.0784], ["Ti", 0.0459, 0.434, 0.3471], ["Ti", 0.1976, 0.1068, 0.9881], ["O", 0.5692, 0.6398, 0.1107], ["O", 0.0508, 0.8928, 0.7482], ["O", 0.3408, 0.506, 0.2804], ["O", 0.8982, 0.438, 0.3083], ["O", 0.5564, 0.2357, 0.0051], ["O", 0.2341, 0.1949, 0.587], ["O", 0.1206, 0.4803, 0.2176], ["Ti", 0.1563, 0.1475, 0.4443], ["Ti", 0.524, 0.5932, 0.9598], ["O", 0.7288, 0.3059, 0.3914], ["O", 0.0656, 0.2769, 0.3934], ["O", 0.8826, 0.8873, 0.9389], ["O", 0.4337, 0.8231, 0.457], ["O", 0.7475, 0.6089, 0.2839], ["O", 0.4347, 0.5944, 0.502], ["O", 0.0171, 0.0993, 0.5232], ["Ti", 0.2439, 0.9991, 0.262], ["O", 0.828, 0.5783, 0.506], ["O", 0.7794, 0.1201, 0.5194], ["Ti", 0.6901, 0.2561, 0.0736], ["O", 0.0883, 0.5357, 0.4653], ["Ti", 0.9394, 0.807, 0.6629], ["O", 0.6262, 0.7142, 0.4865], ["O", 0.1681, 0.9518, 0.9746], ["O", 0.1505, 0.5403, 0.8888], ["O", 0.4289, 0.202, 0.6908], ["O", 0.3932, 0.6114, 0.8443], ["Ti", 0.1905, 0.9247, 0.8097], ["Ti", 0.2861, 0.8713, 0.5213], ["Ti", 0.4055, 0.7836, 0.7997], ["Ti", 0.7302, 0.4437, 0.2992], ["O", 0.2732, 0.8622, 0.6811], ["Si", 0.4957, 0.7151, 0.5317], ["O", 0.916, 0.3336, 0.557], ["O", 0.0058, 0.4993, 0.714], ["O", 0.4786, 0.449, 0.9877], ["O", 0.61, 0.9451, 0.5831], ["O", 0.0526, 0.7386, 0.0126], ["O", 0.4135, 0.346, 0.4864], ["Ti", 0.7725, 0.4701, 0.8724], ["O", 0.2526, 0.6412, 0.1085], ["Ti", 0.3979, 0.3234, 0.0384], ["O", 0.3932, 0.0184, 0.5395], ["O", 0.762, 0.8095, 0.2892]]}, "run_times": ["r²SCAN and HSE06 on the channel's crystal in our DFT code (4 atoms): 11 s on 16 vCPUs (Intel Xeon).", "melt and quench of the insulator on the channel with PET-MAD, 10 runs (288 atoms): 1,422 to 3,079 s each on 16 vCPUs (AMD EPYC, Intel Xeon).", "r²SCAN relaxation of the stack in our DFT code, 10 runs (378 atoms): 471 to 1,401 s each on 16 vCPUs (AMD EPYC, Intel Xeon).", "melt, quench and vibrations of the glass with PET-MAD, on its energy's gradient, 6 runs (108 atoms): 4,303 to 5,772 s each on 4 vCPUs (AMD EPYC).", "r²SCAN relaxation of the glass in our DFT code, 6 runs (108 atoms): 199 to 371 s each on 16 vCPUs (AMD EPYC, Intel Xeon).", "levels of the glass in our DFT code, once with HSE06 and twice with dielectric-dependent PBE0, 6 runs (108 atoms): 349 to 1,099 s each on 16 vCPUs (AMD EPYC, Intel Xeon)."]}